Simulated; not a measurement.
{"formula": "CuGaCr4Te8", "space_group": "F-43m", "property": "magnetocrystalline anisotropy and orbital moments", "method": {"name": "r²SCAN with spin–orbit coupling, by second variation with a local stand-in for r²SCAN's exchange–correlation kernel in the spins' response", "program": "dft", "known_error": "We haven't tested its orbital moments against measurements."}, "notes": ["These values belong to the calculated collinear order, which may well not be the real one, and another order would have others.", "Orbital moments are means over a site's atoms, within atomic spheres, in second variation, and positive where parallel to the atom's spin.", "The finest k-mesh has 125 points, with 196 empty bands and a smearing of 0.1 eV.", "An element's sites are numbered as they come in the structure.", "The remaining notes are on the crystal's structure and ground state.", "r²SCAN+rVV10 can give a metal moments that are too large, or that the real one lacks, and can choose the wrong order."], "caution": "The crystal's structure or ground state is in some doubt; see the notes after the results.", "structure": {"cell": {"a": 11.297}, "sites": [["Cu", "4a", 0, 0, 0], ["Ga", "4c", 0.25, 0.25, 0.25], ["Cr", "16e", 0.6287, 0.6287, 0.6287], ["Te", "16e", 0.3849, 0.3849, 0.3849], ["Te", "16e", 0.8681, 0.8681, 0.8681]], "relaxed_in": "r²SCAN+rVV10", "starting_structure": "a calculated one, made by putting other elements into a structure from the Materials Project or the Crystallography Open Database and relaxing it with the learned potential PET-OMat"}, "values": {"anisotropy_constant_MJ_per_m3": null, "spin_magnetisation_T": 0.38, "orbital_moments_μB": {"spins along a": {"Cu": 0.002, "Cr": 0.017, "Te1": 0.007, "Te2": 0.011}}}, "ground_state": {"method": "r²SCAN+rVV10", "program": "dft", "energy_above_hull_meV_per_atom": 0, "magnetic_order": "ferromagnetic", "kind_of_order_is_decided_in_this_method": false}, "notes_on_the_results": {"notes": ["Spin–orbit coupling is added to the collinear state by second variation. In r²SCAN the spin moments within atomic spheres are Cu −0.10, Cr 3.11, Te1 −0.09, Te2 −0.14 μB.", "The crystal and its order are cubic, so to second order in the coupling no direction is favoured. The fourth-order constant that is left isn't calculated. In a metal it is usually some hundredths of a MJ/m³, but can be much more where an atom has a large orbital moment.", "The remaining notes are on the crystal's structure and ground state.", "The magnetic order is undecided, since the lowest states are too close to rank with confidence.", "Spin–orbit coupling takes the ground state's density of states at the Fermi level from 0.08 to 0.11 per eV per atom."]}, "run_times": {"this_property": ["r²SCAN single point with force-theorem magnetic anisotropy (14 atoms, 5×5×5 k-mesh, spin-polarised): 3.2 min on 4 vCPUs (AMD EPYC)."]}}